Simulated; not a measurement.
{"step": "CHCHCHCCH* → CHCHCH* + CHC*", "face": "HfN(100)", "about": "Part of a network of reactions for the thermal atomic layer deposition of HfN on itself. The slab was cut from the crystal at rev-vdW-DF2's lattice (a = 4.529 Å), and is 6.9 Å thick, with its lowest 50% of atoms held and Hf and N outermost. In rev-vdW-DF2 it had the lowest surface energy of 6 endings with the film's own formula, of 6 low-index faces that aren't polar, each in its smallest cell. In rev-vdW-DF2's tests of this slab with Cl, CO and an adatom, a finer k-mesh than the energies' moved an energy of adsorption by up to 0.02 eV (1.1%), a wider cell (where the site was the same) by 0.01 eV (0.6%), and more held layers by 0.07 eV (3.0%), where the percentages are of those energies' mean size. Its low work function can bring the program's warning of density in the vacuum, but 7.5 Å more vacuum moved the energies of NH₃, NH₂ and Br by at most 0.001 eV (0.1% of their binding). Vibrations are taken on a rigid slab, so by the reduced mass the stretch of a bond to one of its N, other than H's, can be a quarter or more too low.", "method": "Plane-wave PAW DFT in our DFT code. rev-vdW-DF2 made the structures and vibrations, from starts that learned potentials proposed, and r²SCAN+rVV10, optB88-vdW and RPBE are single points on those structures. optB88-vdW is close kin to rev-vdW-DF2, so their agreement shows little, and RPBE has no dispersion, so it binds large fragments too weakly. A star marks what is adsorbed. Each fragment is alone in its cell on a clean face, where a film that grows is crowded and rough. Energies are electronic, with no zero-point energy unless they say so. The slab is Hf40N40, with its lowest 40 atoms held, in a cell of 1.03 nm² by 25 Å, with a dipole correction. Its k-mesh is 2×2 shifted for structures and 3×3 for energies, which are extrapolated from a Gaussian smearing of 0.2 eV. Each energy had a search for lower electronic states. rev-vdW-DF2's also tested for a magnet, and the other methods have spin only where it found one. Wavenumbers are with the slab held still, so by the reduced mass the stretch of a bond to one of its atoms is too low, by up to about half where that atom is much the lighter. Reactants and products are each at their lowest found, and apart, from runs that aren't among those timed here. Atoms count as bonded within 1.22 times the sum of their covalent radii plus 0.1 Å, and hollows of different stacking aren't told apart.", "search": "The learned potential PET-MAD began 18 scans and 40 guesses with the bonds half made, and refined the lowest, which it also tried at 24 other places. Another learned potential climbed from 32 copies of the lowest tops. DFT tried 1 of the lowest paths, and a lower one may exist. Moves between sites and conformers are taken to be faster than the step. One calculator jumped between all these structures, which is the likely cause of any warning on its trajectory's energy.", "known_errors": ["Against 15 barriers of small molecules on Ru, Rh, Ir and NiAl, derived from measurements (three are those of functionals that match molecular beams, one of them RPBE), the mean absolute error was 0.41 eV (46% of the mean size) in rev-vdW-DF2, 0.50 (55%) in r²SCAN+rVV10, 0.35 (39%) in optB88-vdW and 0.16 (18%) in RPBE. On average rev-vdW-DF2 put the 7 from the gas 0.56 eV (77%) too low, the 5 splittings on the surface 0.29 eV (31%) too low and the 3 recombinations 0.28 eV (22%) too high. In rev-vdW-DF2, 29 differences between them of over 0.2 eV (0.87 on average) were 58% off, and 86% had the right sign. So rev-vdW-DF2 missed our pass mark (0.2 eV and 25%, with differences under 50% off and 85% right in sign). RPBE met it. Trends between faces are barely tested. No measured case had a halogen, a precursor or a large ligand, or was on Mo or a silicide.", "A random 162 steps were searched again on PET-MAD alone, about three times as hard and from another seed. In rev-vdW-DF2 its top was over 0.1 eV lower (about 14% of a typical barrier) in 24, and that much higher in 11. Only 10 of the lower ones were converged saddles that lead to the products, and those were at most 0.5 eV lower.", "As a test of the program alone, VASP made r²SCAN+rVV10 single points on the same structures for 1099 steps of smaller fragments without spin. Its barriers differed from our DFT code's by a mean 0.004 eV (0.6% of their mean size), and by at most 0.03."], "outcome": "The top is a saddle that was converged on DFT's forces, with a negative curvature along its mode. DFT relaxations from its two sides gave the structures before and after it. Those could stop at 0.05 eV/Å, so either may be a shelf and no true minimum.", "top_above_the_reactants_eV": {"rev-vdW-DF2": 0.87, "r²SCAN+rVV10": 0.62, "optB88-vdW": 0.81, "RPBE": 1.07, "range": "0.45 eV, 53% of their mean size (0.25 eV without RPBE)"}, "reaction_energy_eV": {"rev-vdW-DF2": 0.44, "r²SCAN+rVV10": 0.07, "optB88-vdW": 0.33, "RPBE": 0.47, "range": "0.40 eV, 122% of their mean size (0.37 eV without RPBE)", "signs": "agree"}, "rates": {"about": "By transition-state theory, at kT/h over the highest in free energy of the top and the two sides, with no tunnelling, diffusion or count of equivalent paths. Where two fragments meet, a constant is per site, and is to be multiplied by both coverages. The adsorbate's atoms vibrate harmonically on a rigid slab, with imaginary modes and those under 50 cm⁻¹ raised to that, which understates the entropy of what is loosely bound.", "°C": [200, 300, 400], "forward": {"rev-vdW-DF2_zero_point_change_to_the_top_eV": -0.06, "rev-vdW-DF2_prefactor_over_the_top_at_300_°C_per_s": "1.3e+12", "log10_rate_constant_per_s": {"rev-vdW-DF2": [3.5, 5.0, 6.1], "r²SCAN+rVV10": [6.2, 7.2, 8.0], "optB88-vdW": [4.2, 5.6, 6.6], "RPBE": [1.3, 3.2, 4.6], "range": [4.9, 4.0, 3.4], "range_without_RPBE": [2.7, 2.2, 1.9]}}, "backward": {"rev-vdW-DF2_zero_point_change_to_the_top_eV": 0.0, "rev-vdW-DF2_prefactor_over_the_top_at_300_°C_per_s": "3.4e+12", "log10_rate_constant_per_s": {"rev-vdW-DF2": [8.0, 8.8, 9.4], "r²SCAN+rVV10": [6.7, 7.7, 8.5], "optB88-vdW": [7.5, 8.4, 9.0], "RPBE": [6.2, 7.3, 8.1], "range": [1.8, 1.5, 1.3], "range_without_RPBE": [1.3, 1.1, 0.9]}}}, "in_rev-vdW-DF2": {"apart": {"CHCHCHCCH*": "C to 1 Hf (×3)", "CHCHCH*": "C to 2 Hf (×2); C to 1 Hf", "CHC*": "C to 2 Hf; C to 1 Hf"}, "along_the_path": {"before": {"eV_against_the_top_on_the_structures_mesh": -0.66, "parting_C3–C4_Å": 1.45, "bonded": "C to 1 Hf (×3); C to 2 Hf (×2)"}, "top": {"eV_against_the_top_on_the_structures_mesh": 0.0, "parting_C3–C4_Å": 2.18, "bonded": "C to 1 Hf (×2); C to 2 Hf (×3)"}, "after": {"eV_against_the_top_on_the_structures_mesh": -0.05, "parting_C3–C4_Å": 2.59, "bonded": "C to 1 Hf (×2); C to 2 Hf (×3)"}}, "at_the_top": {"bonds_to_the_slab_Å": {"C1–Hf(s)": [2.29], "C3–Hf(s)": [2.19, 2.43], "C4–Hf(s)": [2.35, 2.36], "C6–Hf(s)": [2.51], "C8–Hf(s)": [2.27, 2.52]}, "own_bonds_Å": {"C1–H2": 1.09, "C1–C3": 1.3, "C4–H5": 1.1, "C4–C6": 1.42, "C6–H7": 1.1, "C6–C8": 1.41, "C8–H9": 1.11}, "bader_charge_e": -2.25, "bader_charges_e": {"C1": -0.47, "H2": 0.08, "C3": -0.53, "C4": -0.54, "H5": -0.01, "C6": -0.12, "H7": 0.0, "C8": -0.61, "H9": -0.04}, "work_function_eV": {"clean": 2.87, "with_it": 3.46}, "d_band_centre_of_the_bonded_atoms_when_clean_eV": 1.44, "largest_move_of_a_slab_atom_Å": 0.4, "wavenumbers_cm-1": "186i 154 201 226 268 345 364 388 404 417 497 585 615 709 750 789 929 1029 1073 1225 1267 1386 1573 2867 2936 2961 3104", "structure_Å": "C1 0.00 0.00 2.39; H2 0.19 0.58 3.29; C3 0.30 -1.17 1.92; C4 2.31 -2.02 2.03; H5 2.29 -2.95 2.61; C6 3.10 -0.98 2.60; H7 3.65 -1.22 3.52; C8 3.36 0.26 1.98; H9 4.23 0.76 2.46; Hf(s) -0.22 0.41 0.14; Hf(s) 0.83 -2.47 0.24; Hf(s) 3.73 -1.51 0.23; Hf(s) 2.81 1.42 0.11"}}, "run_times": ["a search for a fragment's poses with the learned potential PET-MAD (89 atoms): 497 s on 16 vCPUs (AMD EPYC).", "a search for a step's saddles with the learned potential PET-MAD (89 atoms): 762 s on 16 vCPUs (Intel Xeon).", "rev-vdW-DF2 search for a saddle and its ends in our DFT code, with the learned potential PET-MAD choosing the steps (89 atoms): 475 s on 16 vCPUs (AMD EPYC).", "rev-vdW-DF2 relaxation of a slab in our DFT code (80 atoms): 41 s on 16 vCPUs (AMD EPYC).", "rev-vdW-DF2 single point on a slab in our DFT code, with a search for lower electronic states, 3 runs (80 to 89 atoms): 50 to 641 s each on 16 vCPUs (AMD EPYC, Intel Xeon).", "r²SCAN+rVV10 single point on a slab in our DFT code, with a search for lower electronic states, 2 runs (80 to 89 atoms): 185 to 499 s each on 16 vCPUs (AMD EPYC, Intel Xeon).", "optB88-vdW single point on a slab in our DFT code, with a search for lower electronic states, 2 runs (80 to 89 atoms): 68 to 109 s each on 16 vCPUs (AMD EPYC, Intel Xeon).", "RPBE single point on a slab in our DFT code, with a search for lower electronic states, 2 runs (80 to 89 atoms): 58 to 60 s each on 16 vCPUs (AMD EPYC).", "searches for saddles and their ends with a learned potential, and not DFT (89 atoms): 23 s on one shared H100.", "rev-vdW-DF2 force constants of an adsorbate by finite differences in our DFT code, 2 runs (89 atoms): 676 to 1,268 s each on 16 vCPUs (AMD EPYC, Intel Xeon)."]}